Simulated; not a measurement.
{"formula": "SrMgZn17", "space_group": "R3m", "property": "orbital make-up of the electronic states", "method": {"name": "r²SCAN, with Löwdin's projections of the states", "program": "our DFT code", "known_error": "In our tests on 61 crystals, our DFT code and VASP agreed within 0.05 eV on a centre and 1 point on a share nine times in ten, but another choice of orbitals often changes a share by 10 to 60% of itself, and typically moves a centre by 0.1 eV, or by 0.3 for an early metal's d and 0.7 for a metal's p."}, "notes": ["Our DFT code projects the states on free atoms' orbitals, made orthogonal by Löwdin's method, and our own script averages over energy, so counts and shares are approximate.", "A shell's centre is the mean energy of the middle 80% of its filled states, over all its element's atoms, and its marks are the means around their 10% and 90% points. Its count includes its share of the bonds, so a formally empty shell has one too.", "In our tests against measurement (in arXiv:1505.05245 and arXiv:2007.11150), r²SCAN put the d states of Zn and Cd 1.6 to 3.2 eV too high.", "Energies are from the Fermi level, and states are counted down to −17 eV. A shell may have gaps between its marks, so its centre is a mean and needn't be a level. Weight in a distant band can pull a mark far out, and the centre too.", "Densities of states are of both spins, and are converged to about 5%, except beside narrow peaks and in dips. Those at the Fermi level are averaged over about 0.1 eV, so beside a steep edge they take in its tail.", "The empty d shell of Sr is projected on for the shares, and not for the counts.", "The d shell of Sr is wide enough to take in part of the neighbours' states, so its weight at the Fermi level can be too high."], "caution": "Some of these results are doubtful; see the notes after them.", "values": {"filled_shells": {"Zn 3d": {"electrons_per_atom": 10.0, "centre_eV": -7.8, "lower_mark_eV": -8.5, "upper_mark_eV": -7.2}}, "states_at_the_fermi_level_per_eV_per_atom": 0.29, "mean_states_per_eV_per_atom_in_ranges_from_the_fermi_level": {"−1.5 to 0 eV": 0.29, "−0.3 to 0 eV": 0.31, "0 to 0.3 eV": 0.23, "0 to 1.5 eV": 0.23}, "shares_at_the_fermi_level_percent": {"Sr 4d": 15, "Zn 3d": 2, "the rest": 83}, "states_at_the_fermi_level_per_eV_per_atom_of_its_element": {"Sr 4d": 0.79, "Zn 3d": 0.007}}, "structure": {"cell": {"a": 8.951, "c": 13.021}, "sites": [["Sr", "3a", 0, 0, 0.0001], ["Mg", "3a", 0, 0, 0.3082], ["Zn", "3a", 0, 0, 0.5523], ["Zn", "3a", 0, 0, 0.7543], ["Zn", "9b", 0.1675, 0.8325, 0.1455], ["Zn", "9b", 0.1706, 0.8294, 0.4961], ["Zn", "9b", 0.172, 0.828, 0.8392], ["Zn", "18c", 0.0385, 0.3665, 0.3266]], "relaxed_in": "r²SCAN", "starting_structure": "a calculated one from the Alexandria database"}, "ground_state": {"method": "r²SCAN", "program": "our DFT code", "energy_above_hull_meV_per_atom": 86, "magnetic_order": "none"}, "notes_on_the_results": {"notes": ["Within 1.5 eV of the Fermi level the density of states, per eV and atom and averaged over about 0.1 eV, is highest (0.33) at −0.10 eV. Within 1.5 eV of the Fermi level it is lowest (0.20) at +0.60 eV.", "The rest of the states lies in shells that aren't named, such as most elements' outer s, or in no orbital, as between the atoms. At the Fermi level it is so large that the named shells are a poor description. Most metals' empty p shells aren't projected on, so their neighbours' counts and shares take in part of that weight."]}, "run_times": {"this_property": ["Our DFT code, r²SCAN single point with density of states, 2 runs (19 atoms, 6×6×6 k-mesh, 10×10×10 k-mesh for the density of states): 87 s to 2.9 min each on 16 vCPUs (Intel Xeon).", "Of these, the runs added for the analysis of the shells (methods run: r²SCAN) used 46 vCPU-minutes.", "Of these, the runs added for the analysis of the Fermi level (methods run: r²SCAN) used 23 vCPU-minutes.", "A calculation may also rest on runs that weren't added for it."]}}